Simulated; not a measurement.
{"formula": "AgInP2Se6", "space_group": "P-31c", "property": "doping limits", "method": {"name": "r²SCAN+rVV10 supercells of the charged native defects, at one k-point, corrected for their size, and set against HSE06's band edges", "program": "VASP 6.6.1, with our DFT code for the band edges and the permittivity, and pydefect 0.10.1 for the correction", "known_error": "Where two crystals' limits differed by 0.75 eV or more, the one with the lower value had reached the higher measured carrier density in 26 of 26 p-type pairs, mostly against three oxides, and 36 of 47 n-type ones, and in wide gaps the limits can be too hopeful by 0.7 eV or more."}, "notes": ["A limit is the Fermi level at which the first of these native defects costs nothing, and says nothing of whether a dopant dissolves or is shallow.", "The remaining notes are on the crystal's structure and ground state.", "r²SCAN+rVV10 puts Cu's and Ag's filled d levels too high, so such a compound's gap is typically 0.6 to 1.1 eV too narrow, and can close."], "structure": {"cell": {"a": 6.492, "c": 13.416}, "sites": [["Ag", "2c", "1/3", "2/3", 0.25], ["In", "2a", 0, 0, 0.25], ["P", "4f", "1/3", "2/3", 0.6656], ["Se", "12i", 0.0159, 0.3373, 0.6183]], "relaxed_in": "r²SCAN+rVV10", "starting_structure": "a measured one from the Crystallography Open Database"}, "values": {"host_band_gap_eV": 1.45, "p_type_limit_above_valence_band_eV": -0.1, "n_type_limit_below_conduction_band_eV": 0.25, "growth_for_these_limits": "the best for each doping"}, "ground_state": {"method": "r²SCAN+rVV10", "program": "our DFT code", "energy_above_hull_meV_per_atom": 0, "magnetic_order": "none"}, "notes_on_the_results": {"notes": ["The limits are from vacancies of Ag, In, P and Se; the vacancy of a whole P₂Se₆ group; interstitial Ag, In, P and Se; the antisites Ag on In, Ag on P, Ag on Se, In on Ag, In on P, In on Se, P on Ag, P on In, P on Se, Se on Ag, Se on In and Se on P. Net charges are in brackets, with any spin. The elements' usual charges are no guide here, so each is taken with its electrons paired at growing charges of both signs, up to one that is too great for it, and beyond 4 only as far as its ions' full charges lead. Unpaired electrons are tried where one of those states has a level for them. A listed state needn't be the defect's stable one anywhere in the gap, and at a high charge may include carriers that the host traps beside it. A defect that rebuilds its bonds in a way that wasn't calculated may cost less, which would make a limit too hopeful. No group was calculated as an interstitial. The supercell has 60 atoms, and its images lie 11.2 Å apart. There, at one mean-value k-point, away from Γ, VASP relaxed 246 defect structures with PBEsol, and then, with r²SCAN+rVV10, each defect's best at each charge that it held. A relaxation stops, often at its first step in the second functional, once it is predicted to gain under 4 meV more in the first or 8 meV in the second, and that gain is counted. One that runs out of steps may have up to 50 meV left. The size correction (after Kumagai and Oba) uses a static permittivity of 6.7 to 16.1 by axis.", "Aligned by the mean electrostatic potential, HSE06's valence-band top lies 0.35 eV below r²SCAN+rVV10's, and its conduction-band bottom 0.19 eV above r²SCAN+rVV10's, whose gap is 0.91 eV with the supercell's settings. The chemical potentials are bounded by the crystal's competing phases, calculated in our DFT code with r²SCAN+rVV10 at 0 K. Any lower form of its own formula is ignored.", "p-type limit: −0.10 eV, counted from the valence-band top into the gap, and so inside the band. Only with the Fermi level there would interstitial Ag (+), Se on In (+) and In on Ag (2+) cost nothing. By HSE06's edges that is too near the edge to tell whether p-type doping is hindered. This is in the growth that favours p-type doping most, with chemical potentials, counted from the elements at 0 K, of −0.42 eV for Ag, −2.29 eV for In, −0.14 eV for P and −0.03 eV for Se, in equilibrium with solid PSe from the Materials Project.", "In that growth, with the Fermi level at the valence-band top, the formation energies, in the order in which the donors would pin it, are 0.10 eV for interstitial Ag (+), 0.10 eV for Se on In (+), 0.20 eV for In on Ag (2+), 0.24 eV for interstitial Ag (2+, spin 1/2), 0.54 eV for interstitial Se (4+), 0.60 eV for interstitial In (3+), 0.68 eV for interstitial P (3+), 0.51 eV for P on Ag (2+), 0.64 eV for interstitial Se (2+), 1.06 eV for Se on Ag (3+), 1.17 eV for interstitial Se (3+, spin 1/2), 0.57 eV for Ag on Se (+), 1.15 eV for Se on Ag (2+, spin 1/2), 1.15 eV for Ag on In (2+), 1.47 eV for interstitial P (2+, spin 1/2), 1.48 eV for interstitial In (2+, spin 1/2), 2.45 eV for In on Se (3+), 0.95 eV for Se on Ag (+), 1.01 eV for Ag on In (+, spin 1/2), 1.04 eV for the P vacancy (+), 1.11 eV for interstitial Se (+, spin 1/2), 3.43 eV for the P vacancy (3+), 1.17 eV for P on Ag (+, spin 1/2), 2.33 eV for In on Se (2+, spin 1/2), 1.18 eV for In on Ag (+, spin 1/2), 2.43 eV for the P vacancy (2+, spin 1/2), 1.24 eV for Se on P (+), 1.41 eV for interstitial P (+), 1.93 eV for P on Se (+), 4.02 eV for Ag on P (2+), 2.05 eV for the In vacancy (+, spin 1), 2.38 eV for In on Se (+), 2.47 eV for interstitial In (+), 4.95 eV for the P₂Se₆ vacancy (2+), 3.19 eV for In on P (+, spin 1/2), 3.90 eV for Ag on P (+, spin 1/2) and 5.40 eV for the P₂Se₆ vacancy (+, spin 1/2). Where a defect costs more at a greater charge, by these energies it never takes that charge with the Fermi level in the gap. Interstitial Ag (+) has 6 Se at 2.77 to 2.80 Å.", "n-type limit: 0.25 eV, counted from the conduction-band bottom into the gap. With the Fermi level there, the Ag vacancy (−) costs nothing. By HSE06's edges that is too near the edge to tell whether n-type doping is hindered. This is in the growth that favours n-type doping most, with chemical potentials, counted from the elements at 0 K, of −0.06 eV for Ag, −1.39 eV for In, −0.04 eV for P and −0.27 eV for Se, in equilibrium with solid Ag₂PSe₃ from the Materials Project, solid Ag₃P₁₁ from the Materials Project and solid AgInSe₂ from the Materials Project.", "In that growth, with the Fermi level at the conduction-band bottom, the formation energies, in the order in which the acceptors would pin it, are −0.25 eV for the Ag vacancy (−), −0.38 eV for Ag on In (2−), −0.01 eV for Ag on In (−, spin 1/2), 0.36 eV for the In vacancy (3−), 0.47 eV for the In vacancy (2−, spin 1/2), 1.40 eV for the Se vacancy (4−), 0.71 eV for In on P (2−), 0.39 eV for P on Se (−), 1.42 eV for P on Se (3−), 0.97 eV for P on Se (2−, spin 1/2), 1.02 eV for the Se vacancy (2−), 1.91 eV for Ag on P (3−, spin 1/2), 1.56 eV for P on In (2−), 2.39 eV for Se on In (3−), 0.80 eV for the Se vacancy (−, spin 1/2), 2.57 eV for the P vacancy (3−), 2.57 eV for Se on P (3−), 1.83 eV for Se on In (2−, spin 1/2), 1.89 eV for Ag on P (2−), 2.13 eV for Se on P (2−, spin 1/2), 2.23 eV for the P vacancy (2−, spin 1/2), 3.54 eV for interstitial In (3−), 2.41 eV for P on Ag (2−), 1.28 eV for Ag on Se (−), 1.31 eV for interstitial P (−), 1.34 eV for P on In (−, spin 1/2), 2.71 eV for In on Ag (2−), 1.39 eV for Se on In (−), 1.45 eV for Se on Ag (−), 1.53 eV for In on P (−, spin 1/2), 1.67 eV for the In vacancy (−, spin 1), 1.73 eV for the P vacancy (−), 3.56 eV for interstitial In (2−, spin 1/2), 1.82 eV for Se on P (−), 2.02 eV for interstitial Ag (−), 4.37 eV for the P₂Se₆ vacancy (2−), 2.20 eV for In on Se (−), 2.25 eV for P on Ag (−, spin 1/2), 2.28 eV for Ag on P (−, spin 1/2), 2.32 eV for In on Ag (−, spin 1/2), 3.05 eV for interstitial In (−) and 4.45 eV for the P₂Se₆ vacancy (−, spin 1/2). Where a defect costs more at a greater charge, by these energies it never takes that charge with the Fermi level in the gap. For a lower form of the P vacancy (3−), interstitial Ag (3−), interstitial P (3−), interstitial Se (2−), interstitial Se (4−), Ag on P (4−), Ag on Se (3−), In on Se (3−), P on In (4−) and Se on In (5−) there is only a rough estimate from PBEsol, by which each would pin the Fermi level later. Around the Ag vacancy (−), its 6 nearest Se (at first 2.86 Å away) move about 0.05 Å inwards.", "The Ag vacancy (+), the In vacancy (3+), the In vacancy (2+), the Se vacancy (2+), the Se vacancy (+), the P₂Se₆ vacancy (4+), the P₂Se₆ vacancy (3+), interstitial Ag (3+), interstitial P (5+), interstitial P (4+), Ag on In (4+), Ag on In (3+), Ag on P (4+), Ag on P (3+), Ag on Se (3+), Ag on Se (2+), In on Ag (4+), In on Ag (3+), In on P (2+), In on Se (5+), In on Se (4+), P on Ag (4+), P on Ag (3+), P on In (2+), P on In (+), P on Se (3+), P on Se (2+), Se on In (3+), Se on In (2+), Se on P (3+) and Se on P (2+) are left out, since each doesn't hold that charge here, and takes electrons from the valence band or from distant atoms. The Ag vacancy (3−), the Ag vacancy (2−), the P vacancy (5−), the P vacancy (4−), the Se vacancy (3−), the P₂Se₆ vacancy (4−), Ag on In (4−), Ag on In (3−), In on Ag (4−), In on P (4−), P on Ag (4−), P on Se (4−), Se on Ag (3−) and Se on P (5−) are left out, since each doesn't hold that charge here, and gives electrons to the conduction band or to distant atoms. Whether a defect holds a charge was tested only in PBEsol or r²SCAN, so a state that is left out might be held with the Fermi level between r²SCAN's band edge and HSE06's. The p-type limit lies beyond r²SCAN's own band edge, so such a state could pin the Fermi level sooner. A hole or an electron in a wide orbital that is made of a band's own states is taken to move with that band's edge from r²SCAN to HSE06. The formation energies above include that change, which is 1.41 eV for the In vacancy (+, spin 1), 1.41 eV for the P vacancy (3+), 0.35 eV for the P vacancy (2+, spin 1/2), 0.35 eV for interstitial Ag (2+, spin 1/2), 0.35 eV for interstitial P (2+, spin 1/2), 0.35 eV for interstitial Se (3+, spin 1/2), 1.41 eV for Ag on In (2+), 1.05 eV for Ag on In (+, spin 1/2), 1.41 eV for Ag on P (2+), 1.05 eV for Ag on P (+, spin 1/2), 0.70 eV for In on P (+, spin 1/2), 0.70 eV for In on Se (3+), 0.35 eV for In on Se (2+, spin 1/2), 0.70 eV for P on Se (+), 0.35 eV for Se on Ag (2+, spin 1/2), 0.70 eV for the In vacancy (−, spin 1), 0.35 eV for In on P (−, spin 1/2), 0.37 eV for P on Se (3−) and 0.19 eV for P on Se (2−, spin 1/2)."]}, "run_times": {"this_property": ["Our DFT code, r²SCAN single point, 2 runs (20 atoms): 15 s (32 k-points) and 25 s (108 k-points) on 4 vCPUs (AMD EPYC).", "Our DFT code, r²SCAN single point with band energies, 5 runs (20 atoms, 75 k-points): from 8 s (bands at 15 k-points) to 16 s (bands at 55 k-points) on 16 vCPUs (AMD EPYC), summing to 51 s.", "Our DFT code, HSE06 single point with band energies (20 atoms, 48 k-points, bands at 2 k-points): 2.8 min on 32 vCPUs (AMD EPYC).", "Our DFT code, HSE06 single point (20 atoms, 48 k-points): 3.5 min on 16 vCPUs (AMD EPYC).", "Our DFT code, r²SCAN single point with band energies (20 atoms, 48 k-points, bands at 4 k-points): 24 s on 4 vCPUs (AMD EPYC).", "Our DFT code, r²SCAN DFPT Γ-point phonons, permittivity and Born charges with their ground state (20 atoms, 75 k-points, further k-points of its own for the field's response): 3.4 min on 16 vCPUs (AMD EPYC).", "pydefect, finite-size charge corrections, 330 runs: 2 to 4 s each on 4 vCPUs, summing to 14 min.", "Its runs, timed or not, include those on the perfect crystal, and any on an element, but not those behind its hull of competing phases."]}}